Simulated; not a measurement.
{"formula": "InAlN2", "space_group": "Pmc2_1", "property": "point defect", "of": {"defect": "N vacancy", "site": ["N", "2a", 0, 0.1893, 0.5937]}, "method": {"name": "DD-RSH-CAM supercell at one k-point, with the atoms held where r²SCAN left them after a search in PBEsol, and corrected for its size", "program": "VASP 6.6.1, with our DFT code for the band gap and the permittivities, and pydefect 0.10.1 for the correction", "known_error": "Seven anion vacancies' levels were 0.2 eV from measured ones on average."}, "notes": ["VASP then ran DD-RSH-CAM on four of the defect's structures and on the perfect cell, with the atoms held. Those are the states that were stable in r²SCAN or might become so, and the hybrid hasn't tested any other charge. The valence-band top is the perfect cell's highest level, moved by r²SCAN's step from its k-point to the true top, and the gap of 2.9 eV is DD-RSH-CAM's by our DFT code. DD-RSH-CAM's share of exact exchange falls from 100% at short range to 18% at long range, which is the inverse of the crystal's electronic permittivity, and is half way between at 0.4 Å.", "A shallow level's depth isn't the hybrid's own, since the model takes its mass and permittivity from the study in r²SCAN.", "The remaining notes are on the crystal's structure and ground state.", "The gap in r²SCAN is typically 20 to 30% too narrow, by our tests."], "caution": "Some of these results are doubtful; see the notes after them.", "values": {"host_band_gap_eV": 2.89, "stable_charges": [3, 1, 0], "further_charges_may_be_stable": true, "transition_levels": [{"charges": "+3/+1", "above_valence_band_eV": 0.73, "below_conduction_band_eV": 2.16}, {"charges": "+1/0", "above_valence_band_eV": 2.86, "below_conduction_band_eV": 0.03, "kind": "shallow donor"}]}, "structure": {"cell": {"a": 3.294, "b": 5.771, "c": 5.372}, "sites": [["In", "2a", 0, 0.176, 0], ["Al", "2b", 0.5, 0.3394, 0.4984], ["N", "2a", 0, 0.1893, 0.5937], ["N", "2b", 0.5, 0.3659, 0.1484]], "relaxed_in": "r²SCAN", "starting_structure": "an ordered model of a disordered alloy, made by putting other elements into a structure from the Materials Project or the Crystallography Open Database and relaxing it with the learned potential PET-OMat"}, "ground_state": {"method": "r²SCAN", "program": "our DFT code", "energy_above_hull_meV_per_atom": 39, "magnetic_order": "none"}, "notes_on_the_results": {"notes": ["Charges from +3 to −1 were calculated, in a supercell of 64 atoms whose images lie 10.3 Å apart. There, at one mean-value k-point, away from Γ, VASP relaxed 14 defect structures with PBEsol, and then, with r²SCAN, the best at each charge that the defect held. A relaxation stops, often at its first step in the second functional, once it is predicted to gain under 4 meV more in the first or 8 meV in the second, and that gain is counted. One that runs out of steps may have up to 50 meV left. The size correction (after Kumagai and Oba) uses a static permittivity of 9.6 to 11.0 by axis. Of two sites it is on the one that is lowest at a charge of +3, by 0.01 eV in PBEsol. Its other charges were started only there, and on another site its levels may differ.", "As the Fermi level rises through the gap, the defect's charge seems to go from +3 to +1, then 0. (+3/+1) lies 0.73 eV above the valence-band top and 2.16 eV below the conduction-band bottom. It takes more than one electron at once, but there the charge +2 lies 0.01 eV higher, so near that a negative U isn't shown. (+1/0) is shallow: no deeper state of its electron was found, and a hydrogen-like model with a calculated band mass of 0.21 free-electron masses binds it by roughly 0.028 eV. No negative state was found to be stable in the gap.", "Counting from the valence-band top, the study from r²SCAN's energies, in HSE06's gap of 2.5 eV, has (+3/+2) at 0.35 eV; (+2/+1) at 0.37 eV; (+1/0) shallow, about 0.028 eV from the conduction-band bottom by a hydrogen-like model. That puts (+3/+2) 2.15 eV and (+2/+1) 2.13 eV below HSE06's conduction-band bottom.", "At a charge of +3, its 2 nearest Al (at first 1.93 Å away) move about 0.5 Å outwards, and its 2 nearest In (at first 2.18 Å away) move about 0.4 Å outwards. At a charge of +1, its 2 nearest Al (at first 1.93 Å away) move about 0.3 Å outwards, and its 2 nearest In (at first 2.18 Å away) move about 0.15 Å inwards.", "No search was made for a distortion that traps its electron on the host's atoms, and one so light is taken to stay free.", "The study in r²SCAN has these doubts, which the hybrid hasn't tested. A separate search, for the crystal's doping limits, found this defect lower, with a formation energy at the valence-band top of 0.27 eV at a charge of +1, though perhaps on another site. So a stable charge or a level may be missing or wrong here.", "The remaining notes are on the crystal's structure and ground state.", "Another structure of this formula, one from the Materials Project in space group Pna2_1, lies 26 meV per atom below the crystal."]}, "run_times": {"this_property": ["Our DFT code, r²SCAN DFPT permittivity and Born charges with their ground state (8 atoms, 144 k-points, further k-points of its own for the field's response): 15 s on 16 vCPUs (AMD EPYC).", "Our DFT code, RPA@r²SCAN dielectric matrix at one q-point with its ground state (8 atoms, 4 k-points, 917 empty bands, 150 eV screening cutoff): 14 s on 16 vCPUs (AMD EPYC).", "Our DFT code, DD-RSH-CAM single point (8 atoms, 108 k-points): 25 s on 16 vCPUs (AMD EPYC).", "Our DFT code, DD-RSH-CAM's screened stand-in single point with band energies (8 atoms, 108 k-points, bands at 2 k-points): 31 s on 16 vCPUs (AMD EPYC).", "Our DFT code, r²SCAN single point (8 atoms, 90 k-points): 6 s on 4 vCPUs (AMD EPYC).", "Our DFT code, HSE06 single point with band energies (8 atoms, 108 k-points, bands at 2 k-points): 31 s on 16 vCPUs (AMD EPYC).", "Our DFT code, r²SCAN single point with band energies (8 atoms, 250 k-points, bands at 4 k-points): 8 s on 4 vCPUs (AMD EPYC).", "Our DFT code, r²SCAN DFPT Γ-point phonons, permittivity and Born charges with their ground state (8 atoms, 144 k-points, further k-points of its own for the field's response): 22 s on 16 vCPUs (AMD EPYC).", "pydefect, finite-size charge corrections, 19 runs: 2 to 3 s each on 4 vCPUs, summing to 40 s.", "Its runs, timed or not, include those on the perfect crystal, and the semilocal search for the defect's structures."]}}